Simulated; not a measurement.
{"formula": "Na4AuTl", "space_group": "Fmmm", "property": "orbital make-up of the electronic states", "method": {"name": "r²SCAN, with Löwdin's projections of the states", "program": "our DFT code", "known_error": "In our tests on 61 crystals, our DFT code and VASP agreed within 0.05 eV on a centre and 1 point on a share nine times in ten, but another choice of orbitals often changes a share by 10 to 60% of itself, and typically moves a centre by 0.1 eV, or by 0.3 for an early metal's d and 0.7 for a metal's p."}, "notes": ["Our DFT code projects the states on free atoms' orbitals, made orthogonal by Löwdin's method, and our own script averages over energy, so counts and shares are approximate.", "A shell's centre is the mean energy of the middle 80% of its filled states, over all its element's atoms, and its marks are the means around their 10% and 90% points. Its count includes its share of the bonds, so a formally empty shell has one too.", "Energies are from the Fermi level, and states are counted down to −12 eV, or −17 for Tl 6s and Tl 6p. A shell may have gaps between its marks, so its centre is a mean and needn't be a level. Weight in a distant band can pull a mark far out, and the centre too.", "Densities of states are of both spins, and are converged to about 5%, except beside narrow peaks and in dips. Those at the Fermi level are averaged over about 0.1 eV, so beside a steep edge they take in its tail.", "These states are calculated without spin–orbit coupling, which would split Au 5d and Tl 6p."], "caution": "Some of these results are doubtful; see the notes after them.", "values": {"filled_shells": {"Au 5d": {"electrons_per_atom": 9.8, "centre_eV": -4.4, "lower_mark_eV": -5.3, "upper_mark_eV": -3.5}, "Tl 6s": {"electrons_per_atom": 1.6, "centre_eV": -6.3, "lower_mark_eV": -7.4, "upper_mark_eV": -3.6}, "Tl 6p": {"electrons_per_atom": 2.7, "centre_eV": -1.13, "lower_mark_eV": -3.4, "upper_mark_eV": -0.3}}, "states_at_the_fermi_level_per_eV_per_atom": 0.3, "mean_states_per_eV_per_atom_in_ranges_from_the_fermi_level": {"−1.5 to 0 eV": 0.37, "−0.3 to 0 eV": 0.28, "0 to 0.3 eV": 0.31, "0 to 1.5 eV": 0.33}, "shares_at_the_fermi_level_percent": {"Tl 6p": 55, "Tl 6s": 3, "Au 5d": 2, "the rest": 40}, "states_at_the_fermi_level_per_eV_per_atom_of_its_element": {"Au 5d": 0.036, "Tl 6s": 0.047, "Tl 6p": 0.98}}, "structure": {"cell": {"a": 5.485, "b": 9.877, "c": 23.288}, "sites": [["Na", "8h", 0, 0.164, 0], ["Na", "8i", 0, 0, 0.2949], ["Na", "16m", 0, 0.1676, 0.138], ["Au", "8f", 0.25, 0.25, 0.25], ["Tl", "8i", 0, 0, 0.4343]], "relaxed_in": "r²SCAN", "starting_structure": "a calculated one from the Materials Project"}, "ground_state": {"method": "r²SCAN", "program": "our DFT code", "energy_above_hull_meV_per_atom": 1, "magnetic_order": "none"}, "notes_on_the_results": {"notes": ["Within 1.5 eV of the Fermi level the density of states, per eV and atom and averaged over about 0.1 eV, is highest (0.54) at −1.10 eV. It stays above half of that from −1.33 to +1.23 eV. Within 1.5 eV of the Fermi level it is lowest (0.21) at the lower end of that range.", "The rest of the states lies in shells that aren't named, such as most elements' outer s, or in no orbital, as between the atoms. At the Fermi level it is so large that the named shells are a poor description. Most metals' empty p shells aren't projected on, so their neighbours' counts and shares take in part of that weight."]}, "run_times": {"this_property": ["Our DFT code, r²SCAN single point with density of states (12 atoms, 8×8×8 k-mesh, 14×14×14 k-mesh for the density of states): 83 s on 16 vCPUs (AMD EPYC)."]}}